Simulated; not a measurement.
{"formula": "WMo", "space_group": "Fd-3m", "property": "electron–phonon coupling and superconductivity", "method": {"name": "Harmonic phonons and their coupling to the electrons by linear response in PBEsol, with spin–orbit coupling, and then the isotropic Eliashberg equations, with an assumed μ* of 0.13, the conventional value (arXiv:cond-mat/9604124), which we take at the phonons' root mean square energy", "program": "dft", "known_error": "In our tests on 11 heavy superconductors it gave 0.4 to 3.4 times the measured transition temperatures, and typically 0.8 times."}, "notes": ["The mesh of phonons stands for a supercell 13 Å wide. The electrons' smearing of 0.4 eV, with which the phonons were calculated, can hide a weak charge-density wave.", "A transition temperature of zero means that none was found down to 0.1 K.", "It's in PBEsol since the DFT code's linear response in r²SCAN doesn't take spin–orbit coupling."], "caution": "Some of these results are doubtful; see the notes after them.", "structure": {"origin_choice": 2, "cell": {"a": 6.32}, "sites": [["W", "8a", 0.125, 0.125, 0.125], ["Mo", "8b", 0.375, 0.375, 0.375]], "relaxed_in": "r²SCAN", "starting_structure": "an ordered model of a disordered alloy, made by putting other elements into a structure from the Materials Project or the Crystallography Open Database and relaxing it with the learned potential PET-OMat"}, "values": {"electron_phonon_coupling_lambda": 0.32, "lambda_by_the_element_that_moves": {"W": 0.17, "Mo": 0.15}, "three_lowest_branches_share_of_lambda_percent": 23, "most_strongly_coupled_share_of_the_zone_that_gives_half_of_lambda_percent": 42, "superconducting_temperature_K": 0.0, "superconducting_temperature_at_other_mu_star_K": {"0.10": 0.2, "0.16": 0}, "superconducting_temperature_anisotropic_K": 0.0, "sommerfeld_coefficient_with_phonon_enhancement_mJ_per_K2_per_mol_of_formula_units": 2.8, "states_of_both_spins_at_fermi_level_per_eV_per_atom": 0.45, "plasma_energy_eV": 7.1, "root_mean_square_fermi_speed_1e6_m_per_s": 0.81, "coupling_weighted_logarithmic_mean_phonon_energy_meV": 21, "coupling_weighted_root_mean_square_phonon_energy_meV": 23, "lambda_times_mean_square_phonon_energy_meV2": 170, "phonon_energy_below_which_half_of_lambda_lies_meV": 21, "highest_phonon_energy_meV": 32}, "ground_state": {"method": "r²SCAN", "program": "dft", "energy_above_hull_meV_per_atom": 7, "magnetic_order": "none"}, "notes_on_the_results": {"notes": ["The values aren't for the structure given, but for the one to which it relaxes again in PBEsol without spin–orbit coupling, where its volume is 1.7% smaller.", "The density of states is averaged over much less than 0.1 eV, and a mean over that range differs from it.", "With an eighth of the points on the mesh for the Fermi surface, λ comes out 6% lower. The density of states on the mesh for the Fermi surface is 4% above the converged one, so λ is probably about as much too high. The phonons' own mesh wasn't refined. The phonons were calculated directly at none of the wavevectors that would double the primitive cell, so an instability there could be missed.", "The remaining notes are on the crystal's structure and ground state.", "The crystal lies 7 meV per atom above another structure of this formula, one from OQMD in space group Pm-3m."]}, "run_times": {"this_property": ["PBEsol single point (4 atoms, 5×5×5 k-mesh): 5 s on 4 vCPUs (AMD EPYC).", "PBEsol relaxation, 2 runs (4 atoms): 6 s (9×9×9 k-mesh, 5 steps) and 10 s (15×15×15 k-mesh, 4 steps) on 4 vCPUs (AMD EPYC).", "PBEsol+SOC DFPT electron–phonon coupling with its ground state, Boltzmann resistivity and Eliashberg equations (4 atoms, 9×9×9 k-mesh, 3×3×3 q-mesh, 22×22×22 fine k- and q-mesh): 8.9 min on 60 vCPUs (AMD EPYC).", "Together these used 8.9 vCPU-hours."]}}